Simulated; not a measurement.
{"formula": "Ho2NiB4O10", "space_group": "P2_1/c", "property": "effective masses", "method": {"name": "r²SCAN+U without spin–orbit coupling or phonons, as the bare bands' conductivity masses, averaged over each edge's carriers at 300 K", "program": "Our DFT code and BoltzTraP2 26.3.1"}, "notes": ["A carrier's mass is the harmonic mean over directions.", "The distance to the next band is the least at one k-point, among the states within 0.1 eV of the edge.", "A density-of-states mass is that of one band with both spins which would hold as many carriers.", "Real 4f levels, which are left out, can lie within the gap, and then take the place of a band edge.", "The moments are held in their order, which a real crystal may have lost at 300 K. Another order, even of nearly the same energy, can halve or double a heavy mass.", "Values are capped at 50 mₑ. A heavier mass is only rough, and the interpolation's noise can make it far too light.", "These masses can depend strongly on the U, and with the same U two codes differed by a quarter in one of our tests. Real carriers in such a crystal may hop as small polarons, which are left out.", "Coordinates of k are in the reciprocal axes of the conventional cell.", "The remaining notes are on the crystal's structure and ground state.", "Ho is calculated as trivalent, with its 4f electrons held in the core, so their moment and levels are left out. Its PAW file is pslibrary's, regenerated with an added f projector that was set by agreement with VASP.", "In our tests on oxides of divalent Mn or Ni, the gap in r²SCAN with a U was mostly too narrow, by up to 1.8 eV.", "r²SCAN+U can choose the wrong magnetic order, or give one to a crystal that really has none."], "caution": "Some of these results are doubtful; see the notes after them.", "structure": {"cell": {"a": 4.499, "b": 7.205, "c": 9.343, "beta": 91.28}, "sites": [["Ho", "4e", 0.0039, 0.1014, 0.6654], ["Ni", "2a", 0, 0, 0], ["B", "4e", 0.4633, 0.0961, 0.161], ["B", "4e", 0.472, 0.7349, 0.0849], ["O", "4e", 0.2231, 0.5965, 0.3334], ["O", "4e", 0.2502, 0.6079, 0.0392], ["O", "4e", 0.3217, 0.5925, 0.6427], ["O", "4e", 0.3259, 0.1702, 0.295], ["O", "4e", 0.3319, 0.2068, 0.0373]], "relaxed_in": "r²SCAN+U (U = 2.4 eV on Ni)", "starting_structure": "a measured one from the Crystallography Open Database"}, "values": {"electron_mass_mₑ": "over 50", "electron_masses_by_direction_mₑ": {"at 26° from [101]": 46, "along b": "over 50", "at 13° from [10−1]": "over 50"}, "electron_density_of_states_mass_mₑ": 18, "effective_density_of_conduction_states_at_300_K_per_cm3": 1.9e+21, "conduction_bottom_at": "Γ", "distance_to_the_next_conduction_band_of_its_spin_eV": 0.0, "distance_to_the_conduction_bottom_of_the_other_spin_eV": 1.49, "hole_mass_mₑ": 5.8, "hole_masses_by_direction_mₑ": {"at 2° from [101]": 3.9, "along b": 6.1, "at 23° from a": 10}, "hole_density_of_states_mass_mₑ": 4.1, "effective_density_of_valence_states_at_300_K_per_cm3": 2.1e+20, "valence_top_at": "zone-boundary point k = (0.5, 0, 0)", "distance_to_the_next_valence_band_of_its_spin_eV": 0.0, "distance_to_the_valence_top_of_the_other_spin_eV": 0.4}, "ground_state": {"method": "r²SCAN+U", "program": "our DFT code", "energy_above_hull_meV_per_atom": 0, "magnetic_order_without_4f_moments": "ferromagnetic", "kind_of_order_is_decided_in_this_method": false}, "notes_on_the_results": {"notes": ["Electrons, whose edge lies at Γ: 46.1 mₑ at 26° from [101], 120 along b and 330 at 13° from [10−1], with a harmonic mean of 90. Their density-of-states mass, that of one band with both spins which would hold as many carriers as all their valleys do, is 17.9 mₑ. At the edge's own wavevector, the next band of its spin lies 0.06 eV higher. Among the states within 0.1 eV of the edge, that vertical distance falls to zero. The other spin's edge lies about 1.49 eV higher.", "A check of the slopes at some points suggests that the interpolation makes the electrons about 9% too heavy.", "The remaining notes are on the crystal's structure and ground state.", "The magnetic order is undecided, since the lowest states are too close to rank with confidence.", "The gap depends on the order: in r²SCAN+U and on the same k-points, another state, with opposed spins and no net moment, has a gap that is 0.09 eV wider."], "on_the_method": {"known_error": "We have no test on magnets or on bands as narrow as its electrons' and holes', whose masses depend strongly on the functional and the U, and whose real carriers often hop as small polarons."}}, "run_times": {"this_property": ["Our DFT code, r²SCAN+U single point with band energies, 6 runs (34 atoms, 120 k-points, spin-polarised): from 37 s (bands at 12 k-points) to 83 s (bands at 320 k-points) on 16 vCPUs (AMD EPYC), summing to 6.5 min.", "BoltzTraP2, band interpolation and Boltzmann transport (34 atoms, 10 bands, 470 irreducible k-points): 25 s on 4 vCPUs (AMD EPYC).", "Together these used 1.7 vCPU-hours."]}}